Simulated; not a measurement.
{"formula": "C6H4B2Cl6N2Se", "space_group": "C2/c", "property": "band gap", "method": {"name": "HSE06, without phonons or spin–orbit coupling, but for the values that name the coupling", "program": "dft", "known_error": ""}, "values": {"band_gap_eV": 2.61, "gap_type": "direct", "valence_top_at": "Γ", "conduction_bottom_at": "Γ", "least_direct_gap_eV": 2.61, "band_gap_with_spin_orbit_eV": 2.6}, "structure": {"cell": {"a": 14.785, "b": 11.491, "c": 9.764, "beta": 127.17}, "sites": [["C", "8f", 0.0392, 0.0078, 0.2305], ["C", "8f", 0.0399, 0.1988, 0.7308], ["C", "8f", 0.0791, 0.0932, 0.7105], ["H", "8f", 0.0681, 0.0905, 0.2163], ["H", "8f", 0.1387, 0.0932, 0.6809], ["B", "8f", 0.1545, 0.3445, 0.6815], ["N", "8f", 0.0696, 0.306, 0.7181], ["Se", "4e", 0, 0.5791, 0.25], ["Cl", "8f", 0.1031, 0.2958, 0.4673], ["Cl", "8f", 0.1548, 0.493, 0.194], ["Cl", "8f", 0.2033, 0.2123, 0.1496]], "relaxed_in": "r²SCAN+rVV10", "starting_structure": "a measured one from the Crystallography Open Database"}, "ground_state": {"method": "r²SCAN+rVV10", "program": "dft", "energy_above_hull_meV_per_atom": 192, "band_gap_eV": 1.97, "magnetic_order": "none"}, "notes_on_the_results": {"notes": ["The gap with spin–orbit coupling is HSE06's, less the 0.01 eV that the coupling takes from the gap in r²SCAN on this structure."]}, "run_times": {"this_property": ["HSE06 single point with band energies (42 atoms, 16 k-points, bands at 3 k-points): 28 s on 32 vCPUs (AMD EPYC).", "r²SCAN single point, 2 runs (42 atoms): 16 s (16 k-points) and 46 s (60 k-points) on 4 vCPUs (Intel Xeon 6975P-C).", "r²SCAN single point with band energies, 2 runs (42 atoms, 16 k-points): 33 s (bands at 5 k-points) and 2.1 min (bands at 68 k-points) on 4 vCPUs (Intel Xeon).", "r²SCAN+SOC single point with band energies (42 atoms, 16 k-points, with a search for the band edges over many further k-points): 20 s on 16 vCPUs (AMD EPYC).", "Together these used 35 vCPU-minutes.", "Of these, the runs added for a study of the band edges with spin–orbit coupling (methods run: r²SCAN, r²SCAN+SOC) used 20 vCPU-minutes.", "A calculation may also rest on runs that weren't added for it."]}}